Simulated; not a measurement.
{"formula": "C8H8BrNOTe", "space_group": "C2/c", "property": "Bader charges", "method": {"name": "r²SCAN+rVV10, with Bader's analysis of the density", "program": "our DFT code", "known_error": "In our tests on over 100 crystals, our DFT code's and VASP's mean charges of an element differed by 0.01 e in the median, and by about 0.3 e at most, in perchlorates, where our DFT code's match a calculation with all the electrons."}, "notes": ["Sites are numbered by element in the order of the structure's list, and are given only where an element's atoms differ by 0.05 e or more.", "A Bader charge is not an oxidation state: in a salt it's usually smaller, and in an alloy it also counts how the atoms share the space.", "Our own script averages the atoms' charges, and gives any maximum of the density on a bond between two like atoms of a non-metal or metalloid to those atoms.", "The values leave out spin–orbit coupling."], "caution": "The crystal's structure or ground state is in some doubt; see the notes after the results.", "values": {"mean_charges_e": {"C": 0.0, "H": 0.06, "O": -0.64, "N": -0.37, "Te": 1.03, "Br": -0.51}, "charges_of_unlike_sites_e": {"C1": 0.02, "C2": -0.02, "C3": -0.41, "C4": -0.01, "C5": -0.02, "C6": -0.02, "C7": 0.5, "C8": 0.0, "H1": 0.05, "H2": 0.09, "H3": 0.04, "H4": 0.03, "H5": 0.05, "H6": 0.05, "H7": 0.06, "H8": 0.09}, "mean_basin_volumes_Å3": {"C": 10.0, "H": 6.6, "O": 14.4, "N": 14.1, "Te": 31.0, "Br": 38.6}}, "structure": {"cell": {"a": 11.2, "b": 12.729, "c": 14.11, "beta": 112.56}, "sites": [["C", "8f", 0.068, 0.1519, 0.3969], ["C", "8f", 0.0707, 0.0442, 0.893], ["C", "8f", 0.1133, 0.2484, 0.3794], ["C", "8f", 0.1137, 0.0599, 0.3692], ["C", "8f", 0.1544, 0.3352, 0.7488], ["C", "8f", 0.2035, 0.0647, 0.321], ["C", "8f", 0.2067, 0.2522, 0.3334], ["C", "8f", 0.2488, 0.3417, 0.6981], ["H", "8f", 0.0281, 0.0413, 0.6101], ["H", "8f", -0.0025, 0.148, 0.4321], ["H", "8f", 0.0784, 0.1054, 0.8415], ["H", "8f", 0.1189, 0.413, 0.7564], ["H", "8f", 0.0731, 0.285, 0.7049], ["H", "8f", 0.134, 0.0682, 0.9707], ["H", "8f", 0.1998, 0.3004, 0.8254], ["H", "8f", 0.2354, -0.0085, 0.299], ["O", "8f", 0.2116, 0.425, 0.3508], ["N", "8f", 0.2438, 0.1557, 0.6801], ["Te", "8f", 0.0654, 0.3958, 0.4132], ["Br", "8f", 0.1069, 0.3205, 0.0143]], "relaxed_in": "r²SCAN+rVV10", "starting_structure": "a measured one from the Crystallography Open Database"}, "ground_state": {"method": "r²SCAN+rVV10", "program": "our DFT code", "energy_above_hull_meV_per_atom": 320, "magnetic_order": "none"}, "notes_on_the_results": {"notes": ["The remaining notes are on the crystal's structure and ground state.", "In our tests on crystals of molecules, so narrow a gap in r²SCAN+rVV10 was typically 25 to 40% narrower than HSE06's, which may itself be too narrow."]}, "run_times": {"this_property": ["Our DFT code, r²SCAN+rVV10 single point with Bader charges (80 atoms, 45 k-points): 57 s on 16 vCPUs (Intel Xeon)."]}}